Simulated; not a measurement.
{"formula": "TiNi", "space_group": "Pm-3m", "property": "the bulk modulus, at the volume where the RPA's energy is least", "method": {"name": "the RPA on the bulk modulus, starting from the crystal as relaxed in r²SCAN", "program": "VASP 6.6.1; our DFT code", "by_quantity": ["bulk modulus: RPA"], "in_general": "Exact exchange plus correlation in the random-phase approximation (RPA), on r²SCAN's orbitals, at five volumes, without vibrations. The ground state's own method gives the curve's shape. Against measurements listed by Goldzak et al. (2022) and Levämäki et al. (2014), it missed on average by 2% for seven simple insulators, 4% for ten nonmagnetic transition metals and 7% for five soft metals. r²SCAN missed by 3, 8 and 6%. VASP gives the exchange and correlation energies, or our DFT code for a soft metal, and in a check the other repeats them. Our own scripts choose the cells, combine and extrapolate the runs, and fit the curve.", "caveats": ["The error is judged from the energies' scatter and their changes with the settings, and from the error of the volume, on which a modulus depends steeply. It leaves out the RPA's own error."]}, "notes": ["VASP calculated the energy by the RPA, with exact exchange, on r²SCAN's orbitals, at 10.92, 12.07, 13.34, 14.75 and 16.30 Å³ per atom.", "The error is judged from the energies' scatter and their changes with the settings, and from the error of the volume, on which a modulus depends steeply. It leaves out the RPA's own error. The calculations went as far as 216 k-points."], "values": {"bulk_modulus_by_the_RPA_in_GPa": 161}, "structure": {"cell": {"a": 2.988}, "sites": [["Ti", "1a", 0, 0, 0], ["Ni", "1b", 0.5, 0.5, 0.5]], "relaxed_in": "r²SCAN", "starting_structure": "a calculated one from the Materials Project"}, "notes_on_the_results": {"notes": ["Bulk modulus by the RPA: 161 ± 13 GPa, at zero pressure and without vibrations. That is at 13.66 Å³ per atom, where its energy is least.", "From the same cells r²SCAN gives 174 GPa, at its own 13.34 Å³ per atom, and 157 at the RPA's volume. The two methods' own moduli differ by no more than the error, so this doesn't settle which is the larger.", "At those volumes the RPA's energy lies 396, 112, 0, 27 and 184 meV per atom above the lowest of them, and r²SCAN's figures are 333, 78, 0, 67 and 250.", "r²SCAN's curve is scaled and tilted to fit the RPA's energies, which scatter about it by 5.1 meV per atom. The symmetry is kept, so nothing here tests whether the crystal is stable."], "on_the_method": {"uncertainty_of_the_calculation": {"bulk modulus": "13 GPa"}}}, "run_times": {"this_calculation": ["Our DFT code, r²SCAN relaxation in a fixed cell, 5 runs (2 atoms, 8,788 k-points, 1 step): 5 to 6 s each on 4 vCPUs (Intel Xeon), summing to 27 s."]}}